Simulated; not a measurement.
{"material": "amorphous SiO₂/largely crystalline HfO₂ with an oxide layer of 50% Ca and 50% Zr", "family": "dipole layers between amorphous silica and largely crystalline hafnia", "design": {"dopant": "Zr", "codopant": "Ca", "share": 50}, "added_cations_1e14_per_cm2": {"Ca": 3.63, "Zr": 3.63}, "method": "Learned potentials made this structure. NEP89 quenched the two films, and PET-MAD relaxed them, and then, with every mass set to 25 u, melted the middle of the stack at 5000 K, held it at 3200 K for 4.5 ps, cooled it to 1400 K in 9 ps and then to 100 K, and relaxed it. r²SCAN at 500 eV (PAW, Γ point, dipole correction) then relaxed it for up to 12 steps, towards 0.12 eV/Å. Atoms tagged 0 stayed where the potentials put them, and those tagged 2 moved as one body. The undoped stacks' and crystalline oxides' values were calculated beforehand in the DFT code, with the same PAW files. A threshold shift is the vacuum step of a blank, which is the same stack with a layer of HfO₂, less this stack's.", "check_against_measurements": "This method missed its check: for six elements, differences between mean shifts were 0.32 V off, where 0.25 was allowed and predicting no change gives 0.44. That supports a large change's direction, and not its size. The other quantities are unchecked. No measured shift was compared for Ca. No measured shift was compared for Zr.", "limits": "There is no silicon channel, gate metal or fixed charge, and the layer was put at the interface by hand. The potentials have no explicit long-range electrostatics. PET-MAD's energies favour large dipoles more than r²SCAN's do, so it probably exaggerates differences between layers. The slab's free faces can set its gap. The melt's height is fixed by an assumed volume for each oxide, which the added thickness mostly repeats.", "note": "This is one small glass. Its step scatters from glass to glass by 0.6 to 1.2 V, depending on the layer, so only the mean of many is a prediction. A state's shares are as the DFT code divides it among the atoms, and another division would give other shares.", "zero_of_the_shifts": "The blank only adds HfO₂ to HfO₂, which should shift nothing, yet its vacuum step lies 0.26 ± 0.05 V from that of the stack with no layer, for an unknown cause. So the zero of these shifts is unsure by about that much, and those from the blank were mostly more negative than the measured ones.", "threshold_shift_of_all_cells_V": {"mean": -0.482, "standard_error": 0.075, "cells": 127, "mean_from_the_stack_with_no_layer": -0.213}, "r2SCAN": {"vacuum_step_hafnia_less_silica_eV": -2.17, "slab_gap_eV": 3.572, "highest_filled_state_shares": {"Si": 0.03, "O": 0.94, "Hf": 0.0, "Zr": 0.01, "Ca": 0.02}, "lowest_empty_state_shares": {"Si": 0.0, "O": 0.4, "Hf": 0.6, "Zr": 0.0, "Ca": 0.0}, "threshold_shift_V": 0.797, "largest_force_left_eV_per_angstrom": 0.091, "dopants": {"Ca": {"effective_coordination_number": 5.24, "oxygen_bond_angstrom": 2.34, "share_of_its_oxygens_on_Si": 0.59, "share_of_its_oxygens_on_Hf": 0.35}, "Zr": {"effective_coordination_number": 5.21, "oxygen_bond_angstrom": 2.079, "share_of_its_oxygens_on_Si": 0.53, "share_of_its_oxygens_on_Hf": 0.53}}, "Si_O_Si_bridges": 39, "oxygens_on_one_Si": 19, "O_O_bonds": 0}, "structure_from_the_learned_potentials": {"cell_angstrom": [10.5, 10.5, 29.0], "elements": "Si Si Si O Si O Si O O O O Si Si Si Si O O Si O Si Si O O Si O Si O O Si O O Si O Si O Si Si O Si Si Si O O O O O O O O Si O O O O Si O O O O O O O O O O O O O O O O O O Hf Hf O O O O O O O O O Hf O O O O O O O O Hf O O O Hf O Hf O O Hf O Hf Hf Hf O O O Hf O O Hf Hf O O Hf O O Hf Hf O O O Hf Hf O O Hf Hf O Hf O O O O Hf Hf O O Hf O O O O O Zr O O O Zr Ca O Ca O O Zr Ca O Zr Ca O O", "tags": "10111100011101110101110110100110100001000111000001010100100100000101011121111211211122212221211122121122112222222211222211212111121121211212122111111111111111111111", "positions_angstrom": [[0.694, 8.393, 14.79], [4.583, 10.281, 6.235], [4.536, 6.307, 10.651], [0.581, 1.613, 11.147], [9.445, 8.569, 12.255], [8.399, 3.726, 10.15], [7.96, 3.932, 8.621], [3.571, 0.845, 5.478], [2.392, 4.998, 7.74], [9.906, 4.817, 12.212], [5.726, 6.938, 9.751], [8.024, 1.874, 13.665], [2.43, 1.911, 5.994], [2.211, 1.509, 11.136], [4.455, 3.127, 10.522], [2.887, 0.669, 9.892], [4.439, 0.126, 7.838], [5.71, 8.389, 18.693], [9.932, 1.533, 7.494], [8.71, 4.947, 11.203], [9.58, 1.022, 11.315], [4.858, 6.534, 12.247], [4.771, 2.489, 9.016], [3.569, 9.154, 14.453], [4.816, 4.696, 10.633], [3.667, 1.329, 8.64], [3.128, 6.538, 9.891], [2.744, 3.464, 5.566], [8.448, 7.494, 6.792], [1.95, 6.065, 18.217], [2.706, 0.898, 12.499], [3.612, 7.319, 6.523], [10.462, 9.605, 15.611], [7.721, 10.218, 6.054], [0.664, 5.128, 5.874], [2.115, 6.365, 8.571], [6.062, 6.389, 8.261], [7.05, 0.614, 13.868], [2.249, 4.91, 6.115], [8.604, 1.15, 8.347], [9.87, 1.815, 5.89], [2.855, 2.996, 10.824], [10.06, 8.201, 10.789], [8.698, 6.19, 10.111], [9.361, 3.34, 5.553], [0.924, 1.578, 5.425], [7.606, 2.42, 8.163], [9.434, 7.773, 8.07], [8.337, 8.736, 5.752], [9.824, 7.172, 9.54], [4.711, 6.505, 7.401], [5.331, 2.654, 11.803], [7.852, 10.403, 7.667], [7.873, 8.228, 12.393], [9.651, 4.77, 6.296], [9.295, 4.494, 7.869], [0.683, 6.368, 9.251], [6.132, 10.405, 5.709], [3.072, 6.178, 5.466], [10.171, 7.891, 13.609], [4.128, 8.732, 5.936], [7.008, 7.414, 7.486], [8.808, 6.131, 5.962], [6.715, 4.896, 8.251], [2.352, 7.602, 7.532], [9.761, 10.192, 12.307], [8.712, 0.802, 5.311], [2.01, 8.807, 13.927], [2.51, 1.845, 7.622], [8.97, 0.712, 9.858], [7.292, 5.12, 11.973], [4.557, 8.583, 19.99], [8.594, 1.667, 23.616], [3.092, 7.004, 19.614], [5.546, 1.251, 18.062], [2.012, 5.153, 15.491], [4.38, 2.236, 16.756], [8.564, 3.418, 21.662], [6.067, 3.301, 18.586], [9.615, 5.418, 16.046], [0.909, 8.653, 23.689], [1.891, 8.635, 19.204], [9.364, 3.378, 18.213], [4.029, 7.819, 15.287], [4.718, 5.155, 22.146], [8.597, 8.66, 23.625], [8.561, 10.407, 21.67], [9.352, 7.43, 17.66], [5.838, 3.409, 21.849], [3.348, 1.66, 23.628], [8.567, 6.918, 21.66], [1.533, 0.208, 17.83], [0.594, 6.912, 21.86], [0.318, 1.776, 18.434], [6.923, 1.685, 16.57], [9.454, 0.012, 17.935], [3.349, 8.651, 23.616], [7.308, 6.909, 23.242], [1.314, 3.323, 17.49], [9.974, 5.164, 22.147], [6.521, 5.981, 14.447], [7.049, 4.842, 16.801], [7.302, 3.413, 23.242], [3.315, 6.889, 21.668], [8.48, 6.968, 19.5], [8.377, 10.3, 19.653], [9.974, 8.658, 22.159], [3.308, 10.412, 21.671], [3.309, 3.4, 21.662], [3.347, 5.146, 23.622], [9.974, 1.661, 22.154], [0.907, 1.662, 23.684], [0.904, 5.161, 23.68], [7.305, 10.411, 23.25], [7.884, 6.512, 16.117], [4.422, 7.256, 18.06], [0.586, 3.411, 21.863], [2.059, 10.407, 23.259], [6.158, 8.656, 23.674], [0.587, 10.408, 21.876], [7.922, 3.199, 19.584], [5.667, 5.275, 18.42], [6.153, 5.16, 23.671], [3.431, 0.101, 15.078], [8.594, 5.168, 23.613], [0.159, 5.016, 17.751], [2.66, 0.101, 19.656], [9.486, 1.619, 20.054], [1.52, 1.618, 19.965], [2.057, 6.903, 23.253], [0.367, 8.947, 17.729], [7.059, 1.285, 19.506], [4.717, 1.66, 22.152], [9.745, 8.688, 19.966], [6.155, 1.666, 23.675], [4.298, 1.144, 19.641], [7.093, 8.684, 19.703], [4.725, 8.655, 22.149], [6.04, 3.339, 15.918], [5.833, 10.41, 21.865], [6.777, 7.097, 18.002], [2.058, 3.407, 23.251], [5.84, 6.905, 21.851], [9.999, 5.562, 19.648], [8.586, 1.996, 12.128], [4.57, 3.535, 14.445], [4.781, 9.182, 13.337], [3.114, 6.47, 16.423], [7.365, 5.204, 19.7], [9.344, 1.81, 14.607], [1.602, 2.672, 14.601], [2.852, 3.324, 15.838], [1.103, 0.675, 14.074], [5.69, 9.727, 17.786], [10.358, 4.06, 14.209], [7.408, 8.274, 15.236], [4.391, 4.869, 16.806], [6.311, 7.829, 13.56], [4.791, 1.067, 13.418], [7.129, 3.243, 14.072], [5.742, 4.524, 12.876], [8.2, 10.449, 15.733], [4.429, 5.42, 19.991], [1.247, 7.667, 16.176]]}, "structure_after_r2SCAN": {"cell_angstrom": [10.5, 10.5, 29.0], "elements": "Si Si Si O Si O Si O O O O Si Si Si Si O O Si O Si Si O O Si O Si O O Si O O Si O Si O Si Si O Si Si Si O O O O O O O O Si O O O O Si O O O O O O O O O O O O O O O O O O Hf Hf O O O O O O O O O Hf O O O O O O O O Hf O O O Hf O Hf O O Hf O Hf Hf Hf O O O Hf O O Hf Hf O O Hf O O Hf Hf O O O Hf Hf O O Hf Hf O Hf O O O O Hf Hf O O Hf O O O O O Zr O O O Zr Ca O Ca O O Zr Ca O Zr Ca O O", "tags": "10111100011101110101110110100110100001000111000001010100100100000101011121111211211122212221211122121122112222222211222211212111121121211212122111111111111111111111", "positions_angstrom": [[0.473, 8.476, 14.636], [4.583, 10.281, 6.235], [4.51, 6.345, 10.606], [0.543, 1.697, 11.097], [9.318, 8.67, 12.139], [8.385, 3.759, 10.153], [7.96, 3.932, 8.621], [3.571, 0.845, 5.478], [2.392, 4.998, 7.74], [9.9, 4.939, 12.133], [5.72, 6.959, 9.739], [7.931, 2.004, 13.627], [2.43, 1.911, 5.994], [2.172, 1.554, 11.1], [4.439, 3.154, 10.495], [2.865, 0.691, 9.887], [4.439, 0.126, 7.838], [5.34, 8.5, 18.503], [9.932, 1.533, 7.494], [8.675, 5.012, 11.162], [9.546, 1.119, 11.3], [4.786, 6.604, 12.192], [4.771, 2.489, 9.016], [3.377, 9.21, 14.299], [4.791, 4.731, 10.612], [3.667, 1.329, 8.64], [3.104, 6.562, 9.881], [2.744, 3.464, 5.566], [8.448, 7.494, 6.792], [1.6, 6.14, 18.029], [2.618, 0.924, 12.468], [3.612, 7.319, 6.523], [10.214, 9.68, 15.446], [7.721, 10.218, 6.054], [0.664, 5.128, 5.874], [2.115, 6.365, 8.571], [6.062, 6.389, 8.261], [6.934, 0.75, 13.732], [2.249, 4.91, 6.115], [8.604, 1.15, 8.347], [9.87, 1.815, 5.89], [2.842, 3.033, 10.805], [10.016, 8.282, 10.727], [8.66, 6.244, 10.073], [9.361, 3.34, 5.553], [0.924, 1.578, 5.425], [7.606, 2.42, 8.163], [9.434, 7.773, 8.07], [8.337, 8.736, 5.752], [9.824, 7.192, 9.524], [4.711, 6.505, 7.401], [5.309, 2.698, 11.781], [7.852, 10.403, 7.667], [7.73, 8.394, 12.219], [9.651, 4.77, 6.296], [9.295, 4.494, 7.869], [0.682, 6.379, 9.264], [6.132, 10.405, 5.709], [3.072, 6.178, 5.466], [9.966, 7.924, 13.487], [4.128, 8.732, 5.936], [7.008, 7.414, 7.486], [8.808, 6.131, 5.962], [6.715, 4.896, 8.251], [2.352, 7.602, 7.532], [9.703, 10.277, 12.276], [8.712, 0.802, 5.311], [1.799, 8.894, 13.791], [2.51, 1.845, 7.622], [8.926, 0.745, 9.871], [7.264, 5.18, 11.938], [4.175, 8.693, 19.792], [8.162, 1.79, 23.407], [2.718, 7.104, 19.408], [5.188, 1.329, 17.893], [1.778, 5.274, 15.204], [4.096, 2.328, 16.567], [8.132, 3.54, 21.453], [5.741, 3.417, 18.314], [9.354, 5.52, 15.87], [0.478, 8.776, 23.481], [1.514, 8.746, 19.024], [9.005, 3.501, 18.02], [3.808, 7.844, 15.086], [4.286, 5.278, 21.937], [8.166, 8.782, 23.417], [8.129, 10.529, 21.461], [9.062, 7.485, 17.516], [5.406, 3.531, 21.641], [2.916, 1.782, 23.419], [8.135, 7.04, 21.452], [1.185, 0.326, 17.619], [0.162, 7.034, 21.652], [-0.045, 1.897, 18.192], [6.645, 1.721, 16.463], [9.113, 0.095, 17.74], [2.918, 8.773, 23.407], [6.876, 7.031, 23.034], [0.948, 3.444, 17.234], [9.542, 5.286, 21.938], [6.396, 6.116, 14.29], [6.757, 4.995, 16.663], [6.871, 3.536, 23.033], [2.883, 7.011, 21.459], [8.094, 7.082, 19.317], [7.997, 10.428, 19.445], [9.542, 8.781, 21.95], [2.877, 10.535, 21.462], [2.878, 3.522, 21.454], [2.916, 5.269, 23.413], [9.543, 1.783, 21.946], [0.475, 1.784, 23.476], [0.473, 5.284, 23.471], [6.874, 10.533, 23.041], [7.623, 6.61, 15.917], [4.06, 7.379, 17.868], [0.154, 3.533, 21.655], [1.627, 10.529, 23.051], [5.727, 8.779, 23.465], [0.156, 10.531, 21.667], [7.556, 3.317, 19.373], [5.317, 5.406, 18.24], [5.721, 5.282, 23.463], [3.261, 0.11, 15.024], [8.163, 5.29, 23.404], [-0.2, 5.132, 17.609], [2.271, 0.23, 19.44], [9.107, 1.732, 19.834], [1.14, 1.754, 19.732], [1.626, 7.025, 23.044], [0.039, 9.039, 17.548], [6.664, 1.407, 19.359], [4.286, 1.783, 21.943], [9.336, 8.808, 19.791], [5.724, 1.788, 23.466], [3.908, 1.276, 19.449], [6.709, 8.812, 19.522], [4.294, 8.777, 21.941], [5.84, 3.416, 15.835], [5.401, 10.532, 21.657], [6.421, 7.227, 17.832], [1.626, 3.529, 23.042], [5.408, 7.028, 21.642], [9.6, 5.649, 19.521], [8.6, 2.123, 12.135], [4.438, 3.663, 14.331], [4.606, 9.282, 13.2], [2.805, 6.577, 16.219], [6.978, 5.311, 19.532], [9.195, 1.912, 14.636], [1.498, 2.766, 14.362], [2.636, 3.464, 15.669], [0.96, 0.753, 13.993], [5.323, 9.83, 17.593], [10.279, 4.204, 14.111], [7.18, 8.406, 15.091], [4.057, 4.983, 16.665], [6.166, 7.968, 13.376], [4.664, 1.152, 13.401], [7.021, 3.356, 14.046], [5.672, 4.606, 12.796], [7.964, 10.529, 15.597], [4.04, 5.528, 19.79], [0.988, 7.762, 16.037]]}, "run_times": ["melt and quench of 2 cells with the learned potential PET-MAD, 64 runs (164 atoms): 1,963 to 5,732 s each on 4 vCPUs (AMD EPYC, Intel Xeon).", "r²SCAN relaxation, 127 runs (164 atoms): 104 to 916 s each on 16 vCPUs (AMD EPYC, Intel Xeon).", "HSE06 single point, 4 runs (164 atoms): 477 to 692 s each on 16 vCPUs (AMD EPYC, Intel Xeon)."]}